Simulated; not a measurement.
{"formula": "TiV3O8", "space_group": "Cc", "property": "band gap", "method": {"name": "HSE06, without phonons or spin–orbit coupling", "program": "dft", "known_error": "In our tests on seven magnetic oxides of Ti or V, HSE06's gap was 0.9 to 2.2 eV wider than the measured one."}, "notes": ["The least direct gap is taken within one spin.", "HSE06's band edges were sought on its k-mesh, at points where the ground state's bands lie at or near their edges, and where its own levels pointed to a narrower gap. So a place that symmetry doesn't fix is usually taken from those bands, and is only rough.", "HSE06 can hold up moments and open a false gap in a compound that is really a metal, as many with one d electron or a mixed valence are.", "Coordinates of k are in the reciprocal axes of the conventional cell.", "The remaining notes are on the crystal's structure and ground state.", "r²SCAN+U can choose the wrong magnetic order, or give one to a crystal that really has none.", "A U can give moments to a compound with one d electron that really has none, as it does the metal SrVO₃, and VO₂, whose ions really pair."], "caution": "The crystal's structure or ground state is in some doubt; see the notes after the results.", "structure": {"cell": {"a": 14.854, "b": 3.713, "c": 12.198, "beta": 124.21}, "sites": [["Ti", "4a", 0, 0.2423, 0], ["V", "4a", 0.0187, 0.3023, 0.3102], ["V", "4a", 0.2085, 0.2002, 0.2955], ["V", "4a", 0.2268, 0.2585, 0.6087], ["O", "4a", 0.0098, 0.2451, 0.8318], ["O", "4a", 0.0329, 0.2577, 0.486], ["O", "4a", 0.0462, 0.2439, 0.1798], ["O", "4a", 0.1757, 0.2505, 0.4225], ["O", "4a", 0.1894, 0.2417, 0.1141], ["O", "4a", 0.2104, 0.2595, 0.7624], ["O", "4a", 0.3602, 0.2538, 0.6851], ["O", "4a", 0.36, 0.2524, 0.4169]], "relaxed_in": "r²SCAN+U (U = 1.4 eV on Ti and 1 eV on V)", "starting_structure": "a calculated one from the Alexandria database"}, "values": {"band_gap_eV": 1.86, "gap_type": "indirect", "valence_top_at": "near k = (0.03, 0.5, 0)", "conduction_bottom_at": "zone-boundary point k = (1, 0, 0)", "least_direct_gap_eV": 2.31, "least_direct_gap_at": "zone-boundary point k = (1, 0, 0)", "sizes_of_the_largest_moments_within_atomic_spheres_μB": {"V": 0.77}}, "ground_state": {"method": "r²SCAN+U", "program": "dft", "energy_above_hull_meV_per_atom": 22, "band_gap_eV": 0.35, "magnetic_order": "ferromagnetic", "kind_of_order_is_decided_in_this_method": false}, "notes_on_the_results": {"notes": ["Both edges belong to the majority spin.", "The remaining notes are on the crystal's structure and ground state.", "The magnetic order is undecided, since the lowest states are too close to rank with confidence.", "The gap depends on the order: in r²SCAN+U and on the same k-points, another state, with opposed spins and no net moment, has a gap that is 0.25 eV wider."]}, "run_times": {"this_property": ["HSE06 single point with band energies (24 atoms, 36 k-points, bands at 2 k-points, spin-polarised): 2.0 min on 16 vCPUs (AMD EPYC)."]}}